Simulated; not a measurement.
{"formula": "InSnSb", "space_group": "P3m1", "property": "electron–phonon coupling and superconductivity", "method": {"name": "Harmonic phonons and their coupling to the electrons by linear response in r²SCAN, without spin–orbit coupling, and then the isotropic Eliashberg equations, with an assumed μ* of 0.13, the conventional value (arXiv:cond-mat/9604124), which we take at the phonons' root mean square energy", "program": "dft", "known_error": "In our tests on 39 superconductors it gave 0.3 to 5.5 times the measured transition temperature, and typically 1.3 times, on 20 its λ was typically 1.5 times the value inferred from experiment, and a few metals that hardly superconduct, or don't, got transitions of up to 12 K."}, "notes": ["The mesh of phonons stands for a supercell 13 Å wide. The electrons' smearing of 0.4 eV, with which the phonons were calculated, can hide a weak charge-density wave. For the sums over the Fermi surface, the phonons and their coupling were interpolated onto a much denser mesh.", "Our own script gets the gap at 0 K, which is Δ and not 2Δ, from the isotropic transition by Mitrović's fit, the coherence length from that gap, and the penetration depth from λ and the plasma energy, as means over directions for a crystal without defects."], "caution": "Some of these results are doubtful; see the notes after them.", "values": {"electron_phonon_coupling_lambda": 0.65, "lambda_by_the_element_that_moves": {"In": 0.23, "Sn": 0.21, "Sb": 0.2}, "three_lowest_branches_share_of_lambda_percent": 47, "most_strongly_coupled_share_of_the_zone_that_gives_half_of_lambda_percent": 42, "superconducting_temperature_K": 1.8, "superconducting_temperature_at_other_mu_star_K": {"0.10": 2.5, "0.16": 1.2}, "superconducting_temperature_anisotropic_K": 1.8, "superconducting_temperature_by_mcmillans_formula_K": 2.0, "superconducting_temperature_by_allen_and_dynes_formula_K": 2.0, "superconducting_gap_meV": 0.28, "gap_spread_percent": 30, "london_penetration_depth_nm": 42, "coherence_length_nm": 500, "sommerfeld_coefficient_with_phonon_enhancement_mJ_per_K2_per_mol_of_formula_units": 4.1, "states_of_both_spins_at_fermi_level_per_eV_per_atom": 0.35, "plasma_energy_eV": 6.0, "root_mean_square_fermi_speed_1e6_m_per_s": 1.08, "coupling_weighted_logarithmic_mean_phonon_energy_meV": 8.0, "coupling_weighted_root_mean_square_phonon_energy_meV": 9.8, "lambda_times_mean_square_phonon_energy_meV2": 63, "phonon_energy_below_which_half_of_lambda_lies_meV": 8.8, "highest_phonon_energy_meV": 17}, "measured": ["Measured on InSbSn (A5, I41/amd): superconducting temperature 2.5 K."], "structure": {"cell": {"a": 4.281, "c": 5.438}, "sites": [["In", "1a", 0, 0, 0], ["Sn", "1b", "1/3", "2/3", 0.3588], ["Sb", "1c", "2/3", "1/3", 0.6628]], "relaxed_in": "r²SCAN+rVV10", "starting_structure": "a calculated one from the Alexandria database"}, "ground_state": {"method": "r²SCAN+rVV10", "program": "dft", "energy_above_hull_meV_per_atom": 110, "magnetic_order": "none"}, "notes_on_the_results": {"notes": ["The values aren't for the structure given, but for the one to which it relaxes again in r²SCAN without dispersion forces, where its volume is 2.5% larger.", "The anisotropic transition temperature is from equations that let the gap vary over the Fermi surface, and follow the density of states away from the Fermi level. At a quarter of that temperature, the middle 90% of the states at the Fermi level have gaps of 0.24 to 0.32 meV, a spread of 30% of their mean.", "With an eighth of the points on the mesh for the Fermi surface, λ comes out within 1%, and the transition within 0.1 K. The full mesh's density of states is within 3% of the converged one. The phonons' own mesh wasn't refined. At q = (0.5, 0, 0) and q = (0.5, 0, 0.5) in the reciprocal axes of the cell that is given, where a distortion would double the primitive cell, the phonons are merely interpolated, so an instability there could be missed."]}, "run_times": {"this_property": ["r²SCAN single point (3 atoms, 135 k-points): 2 s on 4 vCPUs (Intel Xeon 6975P-C).", "r²SCAN relaxation (3 atoms, 525 k-points, 5 steps): 12 s on 4 vCPUs (Intel Xeon).", "r²SCAN relaxation (3 atoms, 2,916 k-points, 3 steps): 7 s on 16 vCPUs (AMD EPYC 9R45).", "r²SCAN DFPT electron–phonon coupling with its ground state, Boltzmann resistivity and Eliashberg equations (3 atoms, 486 k-points, 18-point q-mesh, 9,216-point fine k- and q-mesh): 20 min on 16 vCPUs (Intel Xeon).", "Together these used 5.3 vCPU-hours."]}}